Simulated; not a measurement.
{"formula": "Ni6SbTe2", "space_group": "I4mm", "property": "Bader charges", "method": {"name": "r²SCAN, with Bader's analysis of the density", "program": "our DFT code", "known_error": "In our tests on over 100 crystals, our DFT code's and VASP's mean charges of an element differed by 0.01 e in the median, and by about 0.3 e at most, in perchlorates, where our DFT code's match a calculation with all the electrons."}, "notes": ["Sites are numbered by element in the order of the structure's list, and are given only where an element's atoms differ by 0.05 e or more.", "A Bader charge is not an oxidation state: in a salt it's usually smaller, and in an alloy it also counts how the atoms share the space.", "Our own script averages the atoms' charges, and gives any maximum of the density on a bond between two like atoms of a non-metal or metalloid to those atoms.", "Electrons between the atoms, as in an electride, count as an atom's unless the density has a maximum there.", "The values leave out spin–orbit coupling."], "structure": {"cell": {"a": 3.795, "c": 18.933}, "sites": [["Ni", "2a", 0, 0, 0], ["Ni", "2a", 0, 0, 0.3085], ["Ni", "4b", 0, 0.5, 0.0922], ["Ni", "4b", 0, 0.5, 0.4063], ["Sb", "2a", 0, 0, 0.4986], ["Te", "2a", 0, 0, 0.1762], ["Te", "2a", 0, 0, 0.8164]], "relaxed_in": "r²SCAN", "starting_structure": "a calculated one from the Materials Project"}, "values": {"mean_charges_e": {"Ni": -0.02, "Sb": 0.28, "Te": -0.07}, "charges_of_unlike_sites_e": {"Ni1": -0.07, "Ni2": 0.07, "Ni3": -0.02, "Ni4": -0.05}, "mean_basin_volumes_Å3": {"Ni": 11.7, "Sb": 16.7, "Te": 24.6}}, "ground_state": {"method": "r²SCAN", "program": "our DFT code", "energy_above_hull_meV_per_atom": 36, "magnetic_order": "none"}, "run_times": {"this_property": ["Our DFT code, r²SCAN single point with Bader charges (9 atoms, 675 k-points): 45 s on 4 vCPUs (AMD EPYC)."]}}